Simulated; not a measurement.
{"formula": "LiOsO3", "space_group": "R-3c", "property": "band gap", "method": {"name": "HSE06, without phonons or spin–orbit coupling", "program": "dft", "known_error": "In our one test on a magnet of a 4d or 5d metal HSE06's gap was about 2 eV wider than the measured one, and in 44 magnetic insulators of 3d metals it missed by 0.7 eV on average."}, "notes": ["HSE06's band edges were sought on its k-mesh, at points where the ground state's bands lie at or near their edges, and where its own levels pointed to a narrower gap. So a place that symmetry doesn't fix is usually taken from those bands, and is only rough.", "Spin–orbit coupling, which is left out, may change this gap.", "Coordinates of k are in the reciprocal axes of the conventional cell.", "The remaining notes are on the crystal's structure and ground state.", "A real form can lie above another if it is made at high pressure or temperature. DFT can also misrank two forms, as r²SCAN puts rutile above anatase, and hcp Co above bcc.", "The magnetic orders were compared without spin–orbit coupling, which is strong on Os, and can change which is lowest.", "r²SCAN can choose the wrong magnetic order, or give one to a crystal that really has none."], "caution": "Some of these results are doubtful; see the notes after them.", "structure": {"cell": {"a": 5.1, "c": 13.145}, "sites": [["Li", "6a", 0, 0, 0.25], ["Os", "6b", 0, 0, 0], ["O", "18e", 0.3744, 0, 0.25]], "relaxed_in": "r²SCAN", "starting_structure": "a calculated one from the Materials Project"}, "values": {"band_gap_eV": 1.66, "gap_type": "indirect", "valence_top_at": "near k = (0.35, 0.09, 0.75)", "conduction_bottom_at": "near k = (0.04, 0.2, 0.42)", "least_direct_gap_eV": 2.0, "least_direct_gap_at": "near k = (0.16, 0.17, 0.61)", "band_gap_with_spin_orbit_eV": null}, "ground_state": {"method": "r²SCAN", "program": "dft", "energy_above_hull_meV_per_atom": 7, "band_gap_eV": 0.53, "band_gap_with_spin_orbit_eV": 0.37, "magnetic_order": "antiferromagnetic"}, "notes_on_the_results": {"notes": ["HSE06 can hold up moments and open a false gap in a compound of a 4d or 5d metal that is really a metal, as many ruthenates and molybdates are.", "HSE06 with spin–orbit coupling isn't set up here for magnets. The change that the coupling makes in r²SCAN would leave a gap of 1.50 eV, but what it does to this partly filled shell there needn't hold in HSE06.", "The remaining notes are on the crystal's structure and ground state.", "The crystal lies 7 meV per atom above another structure of this formula, one from the Materials Project in space group R3c."]}, "run_times": {"this_property": ["HSE06 single point with band energies (10 atoms, 4×4×4 k-mesh, bands at 7 k-points, spin-polarised): 21 s on 16 vCPUs (AMD EPYC)."]}}